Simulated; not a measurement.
{"formula": "Sr2Pd3Si5", "space_group": "Ibam", "property": "Bader charges", "method": {"name": "r²SCAN, with Bader's analysis of the density", "program": "our DFT code", "known_error": "In our tests on over 100 crystals, our DFT code's and VASP's mean charges of an element differed by 0.01 e in the median, and by about 0.3 e at most, in perchlorates, where our DFT code's match a calculation with all the electrons."}, "notes": ["Sites are numbered by element in the order of the structure's list, and are given only where an element's atoms differ by 0.05 e or more.", "A Bader charge is not an oxidation state: in a salt it's usually smaller, and in an alloy it also counts how the atoms share the space.", "Our own script averages the atoms' charges, and gives any maximum of the density on a bond between two like atoms of a non-metal or metalloid to those atoms.", "Electrons between the atoms, as in an electride, count as an atom's unless the density has a maximum there."], "structure": {"cell": {"a": 10.188, "b": 12.058, "c": 5.945}, "sites": [["Sr", "8j", 0.2369, 0.3722, 0], ["Pd", "4a", 0, 0, 0.25], ["Pd", "8j", 0.1116, 0.6353, 0], ["Si", "4b", 0.5, 0, 0.25], ["Si", "8g", 0, 0.2294, 0.25], ["Si", "8j", 0.1428, 0.1159, 0]], "relaxed_in": "r²SCAN", "starting_structure": "a calculated one from the Alexandria database"}, "values": {"mean_charges_e": {"Sr": 1.36, "Pd": -0.93, "Si": 0.01}, "charges_of_unlike_sites_e": {"Pd1": -0.7, "Pd2": -1.05, "Si1": 0.21, "Si2": 0.02, "Si3": -0.09}, "mean_basin_volumes_Å3": {"Sr": 17.1, "Pd": 20.9, "Si": 17.2}}, "ground_state": {"method": "r²SCAN", "program": "our DFT code", "energy_above_hull_meV_per_atom": 0, "magnetic_order": "none"}, "run_times": {"this_property": ["Our DFT code, r²SCAN single point with Bader charges (20 atoms, 288 k-points): 21 s on 16 vCPUs (AMD EPYC)."]}}